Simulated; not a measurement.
{"formula": "Ba2YInSe5", "space_group": "Cmc2_1", "property": "the gap in a hybrid whose share of exact exchange follows the crystal's screening", "method": {"name": "a dielectric-dependent hybrid, starting from the crystal as relaxed in r²SCAN+rVV10", "program": "dft", "run_in": "DD-r²SCANH with spin–orbit coupling", "in_general": "DD-r²SCANH is r²SCAN with a share 1/ε∞ of exact exchange at every range. Elements beyond Ni bring spin–orbit coupling, except beside some lanthanides. Zero-point motion, narrowing wide gaps by up to 1 eV, is omitted. Allowing for both, over 39 solids (Riemelmoser et al., 2026, Nat. Commun. 17, 8323) its mean error was 0.1 eV for gaps under 4.5 eV and 0.4 above. HSE06 rivals it only below 2 eV. The DFT code gives the permittivity and the levels, and our own scripts find the band edges among them.", "caveats": ["This hybrid has no fitted number, but its authors chose r²SCAN as its base by agreement with measured band gaps, and this crystal may have been among those compared."]}, "structure": {"cell": {"a": 4.27, "b": 18.811, "c": 13.322}, "sites": [["Ba", "4a", 0, 0.1172, 0], ["Ba", "4a", 0, 0.1325, 0.3679], ["Y", "4a", 0, 0.2107, 0.6639], ["In", "4a", 0, 0.4482, 0.2449], ["Se", "4a", 0, 0.05, 0.6314], ["Se", "4a", 0, 0.291, 0.0238], ["Se", "4a", 0, 0.3129, 0.3127], ["Se", "4a", 0, 0.3568, 0.6813], ["Se", "4a", 0, 0.4948, 0.9163]], "relaxed_in": "r²SCAN+rVV10", "starting_structure": "a measured one from the Crystallography Open Database"}, "values": {"band_gap_by_DD-r²SCANH_in_eV": 2.37, "excess_of_the_least_direct_gap_over_the_band_gap_by_DD-r²SCANH_in_eV": 0, "electronic_permittivity_by_r²SCAN": 6.1}, "notes_on_the_results": {"notes": ["The DFT code calculated the crystal as relaxed in r²SCAN+rVV10, with no atom moved, in the dielectric-dependent hybrid DD-r²SCANH, which here is r²SCAN with 16.4% exact exchange at every range.", "That share is the inverse of the electronic permittivity, which by perturbation theory in r²SCAN is 6.10, the mean of the principal values 5.90, 6.05 and 6.35.", "Band gap in DD-r²SCANH, with spin–orbit coupling: 2.37 eV, direct, at Γ. Without the coupling the band gap is 2.48 eV. The change that the coupling makes was found on a coarser k-mesh."]}, "run_times": {"this_calculation": ["r²SCAN DFPT permittivity and Born charges with their ground state (18 atoms, 40 k-points, further k-points of its own for the field's response): 90 s on 16 vCPUs (AMD EPYC).", "r²SCAN-based global hybrid single point with band energies (18 atoms, 20 k-points, bands at 2 k-points): 1.9 min on 32 vCPUs (AMD EPYC).", "r²SCAN-based global hybrid single point with band energies (18 atoms, 10 k-points, bands at 2 k-points): 2.6 min on 16 vCPUs (AMD EPYC).", "r²SCAN+SOC single point with band energies (18 atoms, 20 k-points, with a search for the band edges over many further k-points): 64 s on 16 vCPUs (AMD EPYC).", "r²SCAN-based global hybrid+SOC single point (18 atoms, 10 k-points): 4.5 min on 32 vCPUs (AMD EPYC).", "Together these used 4.7 vCPU-hours."]}}